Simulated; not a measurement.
{"formula": "C21H13NOS2", "space_group": "P-1", "property": "Bader charges", "method": {"name": "r²SCAN+rVV10, with Bader's analysis of the density", "program": "our DFT code", "known_error": "In our tests on over 100 crystals, our DFT code's and VASP's mean charges of an element differed by 0.01 e in the median, and by about 0.3 e at most, in perchlorates, where our DFT code's match a calculation with all the electrons."}, "notes": ["Sites are numbered by element in the order of the structure's list, and are given only where an element's atoms differ by 0.05 e or more.", "A Bader charge is not an oxidation state: in a salt it's usually smaller, and in an alloy it also counts how the atoms share the space.", "Our own script averages the atoms' charges, and gives any maximum of the density on a bond between two like atoms of a non-metal or metalloid to those atoms."], "caution": "The crystal's structure or ground state is in some doubt; see the notes after the results.", "values": {"mean_charges_e": {"C": 0.06, "H": 0.07, "O": -1.19, "N": -1.33, "S": 0.12}, "charges_of_unlike_sites_e": {"C1": -0.18, "C2": -0.09, "C3": -0.02, "C4": -0.03, "C5": 0.04, "C6": 0.13, "C7": 0.0, "C8": 0.49, "C9": 0.01, "C10": 0.89, "C11": -0.02, "C12": 0.06, "C13": -0.05, "C14": 0.48, "C15": -0.09, "C16": -0.19, "C17": 0.01, "C18": -0.02, "C19": -0.03, "C20": -0.05, "C21": -0.03}, "mean_basin_volumes_Å3": {"C": 10.2, "H": 6.3, "O": 12.8, "N": 22.0, "S": 26.5}}, "structure": {"cell": {"a": 7.248, "b": 10.033, "c": 11.284, "alpha": 105.77, "beta": 98.83, "gamma": 91.51}, "sites": [["C", "2i", -0.0025, 0.2669, 0.0471], ["C", "2i", 0.0052, 0.5236, 0.197], ["C", "2i", 0.0317, 0.8214, 0.0743], ["C", "2i", 0.0945, 0.0807, 0.8888], ["C", "2i", 0.1107, 0.4677, 0.2954], ["C", "2i", 0.1254, 0.6943, 0.4602], ["C", "2i", 0.1522, 0.2537, 0.135], ["C", "2i", 0.1598, 0.5565, 0.4187], ["C", "2i", 0.1739, 0.3358, 0.2659], ["C", "2i", 0.1893, 0.7688, 0.584], ["C", "2i", 0.255, 0.0735, 0.9715], ["C", "2i", 0.2596, 0.2819, 0.3658], ["C", "2i", 0.2842, 0.1598, 0.0926], ["C", "2i", 0.2962, 0.3699, 0.4833], ["C", "2i", 0.3062, 0.1335, 0.3492], ["C", "2i", 0.3515, 0.1958, 0.6022], ["C", "2i", 0.3703, 0.3343, 0.5966], ["C", "2i", 0.4026, 0.1662, 0.7161], ["C", "2i", 0.4463, 0.4387, 0.705], ["C", "2i", 0.4779, 0.2714, 0.8223], ["C", "2i", 0.4972, 0.5925, 0.1833], ["H", "2i", 0.052, 0.7482, 0.3987], ["H", "2i", 0.0783, 0.3919, 0.7634], ["H", "2i", 0.0737, 0.0116, 0.7948], ["H", "2i", 0.099, 0.5612, 0.1437], ["H", "2i", 0.1531, 0.8109, 0.1397], ["H", "2i", 0.226, 0.066, 0.2634], ["H", "2i", 0.3559, -0.0002, 0.9397], ["H", "2i", 0.4122, 0.1564, 0.1554], ["H", "2i", 0.3806, 0.0607, 0.721], ["H", "2i", 0.4547, 0.1217, 0.3453], ["H", "2i", 0.4362, 0.5109, 0.1006], ["H", "2i", 0.4571, 0.5452, 0.7008], ["H", "2i", 0.4844, 0.7532, 0.0897], ["O", "2i", 0.2599, 0.5052, 0.5065], ["N", "2i", 0.2454, 0.8294, 0.6877], ["S", "2i", 0.1619, 0.6079, 0.9103], ["S", "2i", 0.2459, 0.0634, 0.4716]], "relaxed_in": "r²SCAN+rVV10", "starting_structure": "a measured one from the Crystallography Open Database"}, "ground_state": {"method": "r²SCAN+rVV10", "program": "our DFT code", "energy_above_hull_meV_per_atom": 242, "magnetic_order": "none"}, "notes_on_the_results": {"notes": ["The remaining notes are on the crystal's structure and ground state.", "In our tests on crystals of molecules, so narrow a gap in r²SCAN+rVV10 was typically 25 to 40% narrower than HSE06's, which may itself be too narrow."]}, "run_times": {"this_property": ["Our DFT code, r²SCAN+rVV10 single point with Bader charges (76 atoms, 54 k-points): 56 s on 16 vCPUs (Intel Xeon)."]}}